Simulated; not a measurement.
{"formula": "Hf2Ir5Sn", "space_group": "Pbam", "property": "relaxed structure and formation energy", "method": {"name": "r²SCAN", "program": "our DFT code", "known_error": "On alloys and other crystals with few anions or none in our tests, it missed measured formation enthalpies by 0.05 eV per atom and volumes by 1.5% on average. Its competing phases and elements may have used any of our builds. Put on one zero, their energies agreed within 0.13 meV per atom in nine of ten, but about one magnetic run in fifty ended in another state."}, "notes": ["A learned potential took the relaxation's first steps, and DFT finished it. No distortion of lower symmetry was looked for, except any that an order of spins or orbitals brings, so the crystal may be unstable against one.", "The values with spin–orbit coupling rest on a further run, with no atom moved. All the others leave it out. In our tests on six compounds, our DFT code and VASP differed by 0.01 eV per atom on average in the coupling's effect on the formation energy.", "The hull is built from a list of measured and predicted phases of these elements, in the same method. Most of those were relaxed by a learned potential and then loosely by DFT, which in a few left the potential's cell as it was.", "In our tests the cohesive energies of 22 transition metals missed by 0.4 eV per atom on average, and a compound carries its elements' errors in proportion.", "The states at the Fermi level are averaged over about 0.1 eV.", "A label such as Ir1 counts that element's sites, in the structure's order.", "The formation energy is relative to hcp Hf, fcc Ir and grey Sn.", "Our list of phases has no other structure of this formula, so none was compared.", "r²SCAN puts grey tin, the reference for Sn, about 0.1 eV per atom too far below white tin, the metal (against the real difference in Mehl et al., arXiv:2010.07168). So a metal's formation energy can be about 0.1 eV too high for each Sn atom, as our fit to measured intermetallics also finds, with a wide scatter. That changes its energy above the hull only where elemental Sn is a competing phase."], "values": {"formation_energy_eV_per_atom": -0.828, "energy_above_hull_meV_per_atom": 0, "cohesive_energy_eV_per_atom": 7.28, "band_gap_eV": 0.0, "states_at_fermi_level_per_eV_per_atom": 0.34, "unenhanced_sommerfeld_coefficient_mJ_per_K2_per_mol_of_atoms": 0.8, "density_g_per_cm3": 18.54, "volume_Å3_per_atom": 16.08, "magnetic_order": "none", "formation_energy_with_spin_orbit_eV_per_atom": -0.812, "band_gap_with_spin_orbit_eV": 0.0, "states_at_fermi_level_with_spin_orbit_per_eV_per_atom": 0.35, "dimensions_of_bonding": 3, "is_polar": false, "nearest_neighbours_Å": {"Hf–Ir": 2.71, "Ir–Sn": 2.73, "Ir–Ir": 2.79}, "neighbours": {"Hf": "10 Ir at 2.71 to 2.93 Å and 2 Sn at 3.07 Å [cuboctahedron]", "Ir1": "6 Ir (2 at 2.79 and 4 at 2.91 Å), 4 Hf at 2.80 Å and 2 Sn at 2.81 Å [cuboctahedron]", "Ir2": "4 Hf at 2.71 to 2.93 Å, 2 Sn at 2.73 Å and 6 Ir (2 at 2.85 and 4 at 2.91 Å) [cuboctahedron]", "Ir3": "4 Hf (2 at 2.75 and 2 at 2.81 Å), 7 Ir at 2.79 to 2.91 Å and 1 Sn at 2.81 Å [cuboctahedron]", "Sn": "8 Ir (4 at 2.73 and 4 at 2.81 Å) and 4 Hf at 3.07 Å [cuboctahedron]"}, "shortest_distances_of_other_pairs_Å": {"Hf–Hf": 3.76}, "lowest_mixture_of_other_formulas": [{"formula": "HfIr3", "space_group": "Pm-3m", "share_of_atoms": 0.654, "formation_energy_eV_per_atom": -0.848, "structure_is_from": "the Materials Project"}, {"formula": "Hf3Ir4Sn3", "space_group": "P3m1", "share_of_atoms": 0.288, "formation_energy_eV_per_atom": -0.835, "structure_is_from": "our own calculations"}, {"formula": "IrSn2", "space_group": "Fm-3m", "share_of_atoms": 0.058, "formation_energy_eV_per_atom": -0.298, "structure_is_from": "the Materials Project"}], "energy_above_that_mixture_meV_per_atom": -16}, "structure": {"cell": {"a": 5.628, "b": 11.167, "c": 4.094}, "sites": [["Hf", "4g", 0.199, 0.1382, 0], ["Ir", "2b", 0, 0, 0.5], ["Ir", "4g", 0.218, 0.3805, 0], ["Ir", "4h", 0.0407, 0.751, 0.5], ["Sn", "2d", 0, 0.5, 0.5]], "relaxed_in": "r²SCAN", "before_relaxation": {"source": "a guess, made by putting other elements into another crystal's structure, and relaxing or resizing it with learned potentials", "space_group": "Pbam", "cell": {"a": 5.626, "b": 11.189, "c": 4.091}, "sites": [["Hf", "4g", 0.2008, 0.1374, 0], ["Ir", "2b", 0, 0, 0.5], ["Ir", "4g", 0.2178, 0.3803, 0], ["Ir", "4h", 0.0403, 0.7526, 0.5], ["Sn", "2d", 0, 0.5, 0.5]]}}, "notes_on_the_results": {"notes": ["The relaxed crystal is itself among the listed phases, one built by analogy with a form of Hf₂Rh₅Sn.", "No lower state came from starting with parallel spins."]}, "run_times": {"relaxation_and_ground_state": ["The learned potential PET-MAD, first guess at the structure, which DFT may not use (16 atoms): 10 s on 4 vCPUs (AMD EPYC).", "Our DFT code, r²SCAN single point, 2 runs (16 atoms): 31 s (32 k-points, spin-polarised) and 38 s (140 k-points, light settings) on 4 vCPUs (Intel Xeon).", "Our DFT code, r²SCAN single point, 3 runs (16 atoms): from 11 s to 23 s (both of those: 140 k-points, spin-polarised, light settings) on 16 vCPUs, summing to 47 s.", "Our DFT code, r²SCAN relaxation (16 atoms, 168 k-points, 5 steps): 13 s on 16 vCPUs (AMD EPYC).", "Our DFT code, r²SCAN single point with band energies (16 atoms, 180 k-points, bands at 170 k-points): 31 s on 16 vCPUs (Intel Xeon).", "Our DFT code, r²SCAN single point with density of states (16 atoms, 105 k-points, 840-point k-mesh for the density of states): 18 s on 16 vCPUs (AMD EPYC).", "Our DFT code, r²SCAN+SOC single point with density of states (16 atoms, 105 k-points, 840-point k-mesh for the density of states): 66 s on 16 vCPUs (AMD EPYC).", "Together these used 52 vCPU-minutes."]}}